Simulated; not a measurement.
{"formula": "BiNi2FeO6", "space_group": "R3", "property": "magnetic ordering temperature, exchange couplings and magnons", "method": {"name": "r²SCAN linear response, with a classical Monte Carlo", "program": "The DFT code and UppASD 6.0.2"}, "notes": ["These values belong to the calculated collinear order, which may well not be the real one, and another order would have others.", "The spins are turned slightly, with all the electrons free to relax, and the energy is mapped on E = −Σ J e·e over pairs of unit vectors, so a positive J favours parallel spins.", "The response leaves out the U with which the crystal was relaxed.", "The model leaves out anisotropy, which can hold a collinear order against a small gain.", "The Curie–Weiss temperature is much rougher than an ordering temperature, and can have the wrong sign where couplings compete.", "A coupling's neighbours are the number of such pairs that an atom of its first site has, on average.", "An element's sites are numbered as they come in the structure.", "The values leave out spin–orbit coupling.", "The remaining notes are on the crystal's structure and ground state.", "A non-collinear magnetic order, of which none was calculated, may be lower.", "In our tests on oxides, the gap in r²SCAN with a U missed measured ones by 0.5 eV on average, and was about as often too wide as too narrow.", "r²SCAN+U can choose the wrong magnetic order, or give one to a crystal that really has none."], "caution": "Some of these results are doubtful; see the notes after them.", "structure": {"cell": {"a": 5.206, "c": 14.03}, "sites": [["Bi", "3a", 0, 0, 0], ["Ni", "3a", 0, 0, 0.2051], ["Ni", "3a", 0, 0, 0.7048], ["Fe", "3a", 0, 0, 0.4975], ["O", "9b", 0.0031, 0.693, 0.1052], ["O", "9b", 0.043, 0.367, 0.2698]], "relaxed_in": "r²SCAN+U (U = 2.4 eV on Ni and 2.5 eV on Fe)", "starting_structure": "a calculated one from the Alexandria database"}, "values": {"curie_temperature_K": null, "mean_field_temperature_K": null, "curie_weiss_temperature_K": -201, "model_keeps_the_order": false, "magnon_bandwidth_meV": null, "mean_spins_with_what_they_induce_μB": {"Ni1": 1.97, "Ni2": 1.86, "Fe": 4.88}, "chief_couplings": [{"pair": "Ni2–Fe", "distance_Å": 2.91, "neighbours": 1, "spins": "opposed", "J_meV": 2.0}, {"pair": "Ni2–Fe", "distance_Å": 3.49, "neighbours": 3, "spins": "opposed", "J_meV": -12.5}, {"pair": "Ni2–Fe", "distance_Å": 5.96, "neighbours": 3, "spins": "opposed", "J_meV": 0.8}, {"pair": "Ni2–Fe", "distance_Å": 5.96, "neighbours": 3, "spins": "opposed", "J_meV": -0.3}, {"pair": "Ni1–Fe", "distance_Å": 3.06, "neighbours": 3, "spins": "parallel", "J_meV": -0.02}, {"pair": "Ni1–Fe", "distance_Å": 4.1, "neighbours": 1, "spins": "parallel", "J_meV": -0.09}, {"pair": "Ni1–Fe", "distance_Å": 6.63, "neighbours": 3, "spins": "parallel", "J_meV": -1.4}, {"pair": "Ni1–Fe", "distance_Å": 6.63, "neighbours": 3, "spins": "parallel", "J_meV": -0.1}, {"pair": "Ni1–Ni2", "distance_Å": 3.81, "neighbours": 3, "spins": "opposed", "J_meV": -8.3}, {"pair": "Ni1–Ni2", "distance_Å": 3.81, "neighbours": 3, "spins": "opposed", "J_meV": -4.5}, {"pair": "Fe–Fe", "distance_Å": 5.21, "neighbours": 6, "spins": "parallel", "J_meV": -2.2}, {"pair": "Fe–Fe", "distance_Å": 5.56, "neighbours": 6, "spins": "parallel", "J_meV": -2.3}]}, "ground_state": {"method": "r²SCAN+U", "program": "dft", "energy_above_hull_meV_per_atom": 26, "magnetic_order": "ferrimagnetic"}, "notes_on_the_results": {"notes": ["In this calculation it is an insulator, with a gap of 0.49 eV. That is judged on a k-mesh, between whose points so narrow a gap may close. The moment on O1 (0.17 μB) counts as induced, and not as a spin. Induced moments are by Hirshfeld's partitioning.", "All of one atom's couplings add up to: Ni1 +34.2, Ni2 +71.5, Fe +5.11 meV. In such a sum each counts as positive where it favours this order. The model fades them out between 7 and 14 Å, and each sum is of the faded ones, though the chief couplings are given whole. In the model, parallel spins lie 49 meV per spin above this order, with the structure held.", "Cooled in UppASD, the model ends in a spiral or canted state, 1.6 meV per spin below this order. That gain is 8.2% of the cooled state's energy. In that state the Ni1–Ni2 pairs at 3.81 Å that are opposed in this order have a mean cosine of −0.80, and the Fe–Fe pairs at 5.56 Å that are parallel in this order have a mean cosine of −0.58.", "In a classical Monte Carlo (UppASD) the cooled state orders at 104 K, against 174 K in mean field. Since that state isn't the collinear order that was calculated, neither of its temperatures is given as a value. Couplings from small turns may not hold so far from the calculated order, so they suggest only that turning some spins would lower it. In a ferrimagnet the Curie–Weiss temperature describes only the susceptibility far above the transition, and says little about the transition itself.", "The response is on a k-mesh of 343 points, with a smearing of 0.05 eV.", "With the same couplings, quantum spins that all had one S would have mean-field and Curie–Weiss temperatures (S + 1)/S times as large as these classical ones. But the model's moments differ in size, and if the real spins do too, no such factor holds.", "For Cr, Mn, Fe and Ni, r²SCAN's couplings are usually too strong (judging by Alaei et al., arXiv:2504.15764). Classical spins order too low, which partly hides that in the temperature."]}, "run_times": {"this_property": ["r²SCAN single point (10 atoms, 5×5×5 k-mesh, spin-polarised, light settings): 15 s on 4 vCPUs (AMD EPYC).", "r²SCAN single point with exchange couplings (10 atoms, 7×7×7 k-mesh, spin-polarised): 90 s on 16 vCPUs (Intel Xeon).", "UppASD, classical Heisenberg Monte Carlo temperature scan with the model's ground state (3 spins and 465 couplings per cell, supercells of some thousands of spins): 2.7 min on 2 vCPUs (AMD EPYC).", "Together these used 30 vCPU-minutes."]}}